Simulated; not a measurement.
{"formula": "CsNiIrBr6", "space_group": "P312", "property": "band gap", "method": {"name": "HSE06, without phonons or spin–orbit coupling, but for the values that name the coupling", "program": "dft", "known_error": "In our tests on 44 magnetic insulators of 3d metals, HSE06 missed the measured gap, mostly an edge of absorption, by 0.7 eV on average, and was usually too wide."}, "notes": ["The least direct gap is taken within one spin.", "Excitations within a partly filled d shell can absorb light far below this gap.", "That is with the moments along c, and is only an estimate, since a magnet's band edges may be other states in the two methods.", "The remaining notes are on the crystal's structure and ground state.", "r²SCAN+U+rVV10 can choose the wrong magnetic order, or give one to a crystal that really has none."], "caution": "The crystal's structure or ground state is in some doubt; see the notes after the results.", "structure": {"cell": {"a": 6.481, "c": 8.209}, "sites": [["Cs", "1a", 0, 0, 0], ["Ni", "1d", "1/3", "2/3", 0.5], ["Ir", "1f", "2/3", "1/3", 0.5], ["Br", "6l", 0.3622, 0.0071, 0.3271]], "relaxed_in": "r²SCAN+U+rVV10 (U = 2.4 eV on Ni)", "starting_structure": "a calculated one from the Alexandria database"}, "values": {"band_gap_eV": 3.2, "gap_type": "between opposite spins", "valence_top_at": "M", "conduction_bottom_at": "L", "least_direct_gap_eV": 3.27, "least_direct_gap_at": "L", "band_gap_with_spin_orbit_eV": 3.01, "sizes_of_the_largest_moments_within_atomic_spheres_μB": {"Ni": 1.65}}, "ground_state": {"method": "r²SCAN+U+rVV10", "program": "dft", "energy_above_hull_meV_per_atom": 63, "band_gap_eV": 2.09, "band_gap_with_spin_orbit_eV": 1.91, "magnetic_order": "ferromagnetic", "kind_of_order_is_decided_in_this_method": false}, "notes_on_the_results": {"notes": ["The valence top is in the majority spin, and the conduction bottom in the other.", "The gap with spin–orbit coupling is HSE06's, less the 0.19 eV that the coupling takes from the gap in r²SCAN+U+rVV10 on this structure.", "The remaining notes are on the crystal's structure and ground state.", "The magnetic order is undecided, since the lowest states are too close to rank with confidence."]}, "run_times": {"this_property": ["HSE06 single point with band energies (9 atoms, 24 k-points, bands at 1 k-point, spin-polarised): 43 s on 16 vCPUs (Intel Xeon)."]}}